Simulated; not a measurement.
{"formula": "Ba9Sc2Si6O24", "space_group": "R-3", "property": "elastic stiffness", "method": {"name": "r²SCAN, from the stresses under strains of about 1% with the atoms relaxed, at 0 K", "program": "dft", "known_error": "In our tests of r²SCAN on semiconductors and insulators without moments, the bulk modulus was typically 6% from the measured one (167 crystals), and the shear modulus 4%, mostly too high (57)."}, "notes": ["The constants are the independent ones, in Voigt's notation, with x along a and y in the plane of a and b.", "The first three moduli are a polycrystal's, as Hill's means of Reuss's and Voigt's bounds, and they give the sound speeds and the Debye temperature. The hydrostatic bulk modulus is a single crystal's, in the limit of zero pressure. The minimum conductivity is Cahill's estimate of what vibrations alone would carry in the same solid fully disordered, at high temperature, and isn't the crystal's.", "An elastically stable crystal can still have unstable vibrations.", "The remaining notes are on the crystal's structure and ground state.", "The gap in r²SCAN is typically 20 to 30% too narrow, by our tests."], "values": {"bulk_modulus_GPa": 89.5, "shear_modulus_GPa": 52.4, "young_modulus_GPa": 132, "poisson_ratio": 0.25, "elastically_stable": true, "elastic_constants_GPa": {"C11": 166, "C12": 59.8, "C13": 44.8, "C33": 174, "C44": 46.7, "C14": -0.8, "C15": -5.7}, "density_g_per_cm3": 5.03, "hydrostatic_bulk_modulus_GPa": 89.5, "bulk_modulus_bounds_GPa": [89.5, 89.5], "shear_modulus_bounds_GPa": [51.7, 53.2], "universal_anisotropy_index": 0.14, "bulk_over_shear_modulus": 1.71, "young_moduli_along_x_y_z_GPa": [138, 138, 157], "linear_compressibilities_along_x_y_z_per_TPa": [3.66, 3.66, 3.86], "longitudinal_sound_speed_km_per_s": 5.63, "transverse_sound_speed_km_per_s": 3.23, "mean_sound_speed_km_per_s": 3.59, "debye_temperature_K": 432, "minimum_lattice_thermal_conductivity_W_per_m_K": 1.1}, "structure": {"cell": {"a": 9.882, "c": 21.979}, "sites": [["Ba", "3a", 0, 0, 0], ["Ba", "6c", 0, 0, 0.3364], ["Ba", "18f", 0.0043, 0.3103, 0.5579], ["Sc", "6c", 0, 0, 0.1646], ["Si", "18f", 0.0054, 0.359, 0.4095], ["O", "18f", 0.0046, 0.1986, 0.4263], ["O", "18f", 0.0094, 0.1774, 0.7812], ["O", "18f", 0.01, 0.8334, 0.8944], ["O", "18f", 0.0244, 0.41, 0.3394]], "relaxed_in": "r²SCAN", "starting_structure": "a calculated one from the Materials Project"}, "ground_state": {"method": "r²SCAN", "program": "dft", "energy_above_hull_meV_per_atom": 0, "magnetic_order": "none"}, "run_times": {"this_property": ["r²SCAN relaxation in a fixed cell for the elastic constants, 3 runs (41 atoms, 50 k-points): from 16 s (3 steps) to 80 s (5 steps) on 16 vCPUs, summing to 2.8 min.", "r²SCAN relaxation in a fixed cell for the elastic constants, 2 runs (41 atoms, 50 k-points, 5 steps): 5 s each on one H100 GPU.", "Together these used 45 vCPU-minutes and 10 s of an H100."]}}